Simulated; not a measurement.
{"formula": "Sr4Hf3SnO12", "space_group": "P-1", "property": "point defect", "of": {"defect": "F on O's site", "site": ["O", "2i", 0.2851, 0.7848, 0.0346]}, "method": {"name": "r²SCAN supercell at one k-point, searched from several starting structures in PBEsol, corrected for its size, and set against HSE06's band edges", "program": "VASP 6.6.1, with our DFT code for the band edges and the permittivity, and pydefect 0.10.1 for the correction"}, "notes": ["The remaining notes are on the crystal's structure and ground state.", "The gap in r²SCAN is typically 20 to 30% too narrow, by our tests."], "caution": "Some of these results are doubtful; see the notes after them.", "structure": {"cell": {"a": 5.757, "b": 5.779, "c": 8.146, "alpha": 90.03, "beta": 90.02, "gamma": 90.03}, "sites": [["Sr", "2i", 0.0061, 0.5249, 0.2511], ["Sr", "2i", 0.4955, 0.0256, 0.2514], ["Hf", "1a", 0, 0, 0], ["Hf", "1b", 0, 0, 0.5], ["Hf", "1e", 0.5, 0.5, 0], ["Sn", "1h", 0.5, 0.5, 0.5], ["O", "2i", 0.0668, 0.0145, 0.7498], ["O", "2i", 0.215, 0.285, 0.035], ["O", "2i", 0.2227, 0.2787, 0.4638], ["O", "2i", 0.2792, 0.7775, 0.4647], ["O", "2i", 0.2851, 0.7848, 0.0346], ["O", "2i", 0.4323, 0.5134, 0.749]], "relaxed_in": "r²SCAN", "starting_structure": "a guess, made by putting other elements into another crystal's structure, and relaxing or resizing it with learned potentials"}, "values": {"host_band_gap_eV": 5.93, "stable_charges": [1], "further_charges_may_be_stable": true, "transition_levels": [], "formation_energy_with_fermi_level_at_valence_band_top_eV": {"+1": -2.54}, "formation_energy_with_fermi_level_in_mid_gap_eV": 0.42, "growth_for_these_energies": {"favours_the_defect": "most", "chemical_potentials_from_elements_at_0_K_eV": {"F": -4.35, "O": -2.84}, "in_equilibrium_with": ["elemental Sn", "solid SrHfO₃ from the Materials Project", "solid SrF₂ from the Materials Project", "solid HfO₂ from the Materials Project"]}}, "ground_state": {"method": "r²SCAN", "program": "our DFT code", "energy_above_hull_meV_per_atom": 0, "magnetic_order": "none"}, "notes_on_the_results": {"notes": ["Charges from +1 to −1 were calculated, in a supercell of 80 atoms whose images lie 11.5 Å apart. There, at one mean-value k-point, away from Γ, VASP relaxed twelve defect structures with PBEsol, and then, with r²SCAN, the best at each charge that the defect held. A relaxation stops, often at its first step in the second functional, once it is predicted to gain under 4 meV more in the first or 8 meV in the second, and that gain is counted. One that runs out of steps may have up to 50 meV left. The size correction (after Kumagai and Oba) uses a static permittivity of 23 to 28 by axis. Of three sites it is on the one that is lowest at a charge of +1, by 0.10 and 0.14 eV in PBEsol. Its other charges were started only there, and on another site its levels may differ. Of the six sites that O has, only three were calculated.", "Aligned by the mean electrostatic potential, HSE06's valence-band top lies 0.75 eV below r²SCAN's, and its conduction-band bottom 0.25 eV above r²SCAN's, whose gap is 4.93 eV with the supercell's settings. These values leave out spin–orbit coupling, which hardly changes the ground state's gap. Unless it is said below, a deep level stays put while those edges move, so its depth changes by that edge's shift.", "At a charge of +1, it has 2 Hf at 2.22 Å and 2 Sr at 2.61 to 2.89 Å, where O had 2 Hf at 2.08 Å and 2 Sr at 2.55 to 2.82 Å. At a charge of −1, it has 2 Hf at 2.22 to 2.27 Å, 2 Sr at 2.44 to 2.69 Å and 2 O at 2.56 to 2.68 Å, where O had 2 Hf at 2.08 Å and 2 Sr at 2.55 to 2.82 Å, and lies 0.4 Å off the site, and one O atom has moved 0.7 Å towards the defect's site.", "The following capture's numbers are only for information, and aren't settled, since the energy of one of its two charges isn't. At a charge of −1 the defect can capture a hole from the valence-band top, which frees 4.62 eV. The atoms then move, by 3.7 amu^½ Å in mass-weighted distance, and give 1.28 eV to phonons, so the emission peaks at 3.34 eV. Of that relaxation, 0.27 eV is the correction for the cell's size, mostly for the ions' polarisation beyond it. The motion and its forces are only those within the cell. By the forces that set off that motion, the phonons' mean energy is 65 meV, and so the Huang–Rhys factor is 20. That makes the band 0.68 eV wide at half its height in the cold, and 0.74 eV at 300 K. The two states' parabolas cross 2.2 eV up, which is the classical barrier to capture without light. Any error in HSE06's gap passes into these energies. This capture is at the level (0/−1), 4.62 eV above the valence-band top and 1.31 eV below the conduction-band bottom. That isn't among the levels above, since the state at a charge of 0 misses being stable by 0.45 eV where it comes nearest. In that state, with one unpaired electron and 37% of the atoms' spin on one Sn, it has 2 Hf at 2.23 Å and 2 Sr at 2.55 to 2.82 Å, where O had 2 Hf at 2.08 Å and 2 Sr at 2.55 to 2.82 Å.", "At a charge of −1, but for the move of the conduction-band bottom to HSE06's, electrons are bound hardly more deeply than in the perfect crystal, if at all, and may lie on the host. So that charge isn't counted. Whether a charge more negative than +1 is stable isn't known, since that turns on an energy that this method can't give.", "These numbers aren't settled, and are only for information. With the Fermi level at the valence-band top, the formation energy came out at 2.98 eV at a charge of 0 and 7.60 eV at −1. Counted from the valence-band top, the runs put the level (+1/−1) at 5.07 eV.", "F₂ and O₂ are taken as no richer than at 1000 K and 1 bar, and all else is at 0 K. With the Fermi level less than 2.54 eV above the valence-band top its energy is below zero, so it would form until it had pushed the Fermi level back.", "Only the nearest neighbours are listed, so longer bonds may be left out. HSE06 often makes so wide a gap too narrow, by a few tenths of an eV or, in the widest, by over 2 eV, so levels may lie further from one edge or both than is given, and one just inside the true gap may be missed. The edges' error also passes into the formation energies of charged states, and of those with a shallow or localised carrier."], "on_the_method": {"known_error": "Twenty donors' levels were 0.15 eV from measured ones on average, but the seven deeper than 0.1 eV were 0.4 off and the worst 1.4; formation energies were 0.5 eV off for Schottky and Frenkel pairs, nearly all in halides, and a like calculation of neutral oxygen vacancies was 0.8 eV off."}}, "run_times": {"this_property": ["Our DFT code, r²SCAN single point (20 atoms, 36 k-points): 15 s on 4 vCPUs (Intel Xeon).", "Our DFT code, HSE06 single point with band energies (20 atoms, 24 k-points, bands at 2 k-points): 1.9 min on 16 vCPUs (AMD EPYC).", "Our DFT code, r²SCAN single point with band energies (20 atoms, 64 k-points, bands at 4 k-points): 11 s on 16 vCPUs (AMD EPYC).", "Our DFT code, r²SCAN DFPT Γ-point phonons, permittivity and Born charges with their ground state (20 atoms, 36 k-points, further k-points of its own for the field's response): 65 s on 16 vCPUs (AMD EPYC).", "pydefect, finite-size charge corrections, 15 runs: 1 to 4 s each on 4 vCPUs (AMD EPYC), summing to 33 s.", "Its runs, timed or not, include those on the perfect crystal, and any on an element, but not those behind its hull of competing phases."]}}